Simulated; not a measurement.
{"material": "amorphous Pd₄₀Cu₂₀Ni₂₀P₂₀", "nominal_atomic_percent": {"Cu": 20.0, "Ni": 20.0, "P": 20.0, "Pd": 40.0}, "how_its_cells_were_made": "The learned potential PET-MAD-S 1.6 cooled 6 melts of about 100 atoms (starting temperature 1600 to 1700 K) at 18 K/ps, with its pressure corrected to DFT's, to 45% of their starting temperature, and then to 300 K in a few ps. VASP, in r²SCAN at one k-point, without spin, then relaxed each glass's atoms and volume at 0 K. So fast a quench leaves more disorder than a real glass has, and the composition may really crystallise or unmix.", "cell": "Number 5 of 6. One cell's values scatter about the glass's.", "atoms_in_the_cell": {"Cu": 20, "Ni": 20, "P": 20, "Pd": 40}, "structure": {"method": "A learned potential's quench, relaxed in r²SCAN by VASP.", "cubic_cell_side_angstrom": 10.985, "positions_angstrom": {"Cu": [[5.95, 0.29, 6.95], [1.43, 8.15, 2.03], [8.18, 5.01, 1.97], [1.23, 2.17, 8.48], [2.74, 8.5, 9.69], [1.06, 4.19, 7.26], [8.92, 9.2, 7.99], [4.4, 9.86, 8.24], [9.86, 4.76, 6.34], [7.77, 1.61, 10.09], [9.07, 0.67, 1.08], [8.96, 10.41, 10.06], [6.24, 8.83, 3.67], [10.31, 5.92, 8.34], [10.66, 1.42, 10.26], [6.35, 0.3, 4.11], [6.48, 3.43, 0.7], [7.66, 8.16, 9.87], [2.34, 4.84, 0.59], [1.8, 6.04, 8.56]], "Ni": [[7.08, 3.23, 7.98], [4.53, 1.64, 1.21], [3.82, 6.24, 9.84], [1.37, 1.85, 3.81], [6.66, 10.41, 9.23], [6.07, 4.36, 3.2], [6.83, 5.96, 0.08], [9.72, 8.24, 1.28], [0.37, 0.88, 1.68], [4.67, 5.39, 1.15], [7.69, 5.88, 8.48], [0.76, 6.57, 6.2], [5.62, 4.47, 9.55], [5.09, 8.43, 10.56], [10.59, 8.28, 3.78], [3.93, 0.71, 3.57], [1.82, 10.36, 3.06], [4.57, 7.79, 2.2], [8.56, 1.31, 4.89], [10.66, 0.11, 4.13]], "P": [[10.04, 1.97, 3.08], [9.7, 10.83, 6.1], [6.84, 7.43, 5.59], [3.93, 9.51, 3.44], [3.21, 7.19, 0.67], [2.1, 9.87, 7.63], [2.05, 2.29, 5.78], [2.73, 6.11, 5.34], [10.38, 6.17, 4.51], [2.5, 1.2, 2.02], [5.82, 6.8, 9.29], [6.29, 6.35, 2.27], [10.78, 9.83, 2.25], [4.92, 10.67, 10.43], [5.01, 3.47, 7.58], [5.46, 2.25, 3.23], [8.39, 3.0, 6.28], [4.22, 3.53, 0.08], [7.88, 4.18, 9.86], [9.89, 8.2, 10.11]], "Pd": [[9.6, 3.18, 8.46], [6.13, 2.53, 5.55], [7.11, 8.27, 1.35], [6.61, 10.96, 1.02], [0.47, 4.26, 10.0], [3.45, 9.92, 1.06], [3.38, 3.36, 2.83], [7.26, 5.08, 5.68], [8.52, 10.02, 3.01], [2.31, 10.91, 5.58], [1.14, 4.44, 4.61], [5.04, 5.84, 7.27], [3.13, 3.87, 8.94], [9.07, 7.23, 6.37], [4.96, 6.47, 4.52], [10.77, 2.14, 6.08], [0.49, 3.53, 1.98], [2.31, 8.24, 4.5], [9.32, 3.98, 3.98], [9.34, 6.02, 10.72], [2.68, 6.02, 2.9], [0.99, 6.91, 10.86], [3.68, 1.57, 7.25], [9.25, 3.26, 0.47], [6.36, 8.31, 7.62], [10.71, 6.04, 2.27], [2.09, 2.27, 0.07], [0.2, 9.18, 5.98], [7.67, 2.18, 2.59], [3.64, 3.99, 5.71], [4.72, 9.48, 5.61], [0.01, 10.97, 8.13], [3.04, 7.76, 7.15], [0.46, 9.84, 10.91], [0.46, 8.23, 8.45], [5.22, 1.79, 9.57], [7.71, 9.72, 5.65], [8.3, 0.81, 7.67], [2.58, 0.15, 9.54], [8.24, 7.02, 3.65]]}}, "density": {"method": "The volume that VASP's r²SCAN gave after the learned potential's quench.", "known_error": "Against 31 measured amorphous metals it was 3% high on average, and its root-mean-square error in a change was 9%.", "g_per_cm3": 9.17}, "resistivity": {"method": "Calculated by the Kubo–Greenwood formula, in r²SCAN without spin, by our plane-wave PAW DFT code, at 500 eV on a shifted 3×3×3 mesh. The formula's delta function is broadened to a half-width of 0.1 eV at 1/e of its height. The conductivity is averaged over the axes. The structure is VASP's relaxed one, with no thermal motion, so the temperature enters only by the Fermi function. Spin–orbit coupling, localisation beyond the cell, and a real sample's impurities, voids and surfaces are left out.", "known_error": "It narrowly missed our bar on 93 measured amorphous metals with under 40% of Mn, Fe and Co. It was about 10% low on average, and the root-mean-square error of the logarithm was 26% (32% among films), against 53% for one constant. By a split made afterwards, the 71 that are based on transition metals give 21% against 28%, with 83% of clearly different pairs in the right order, where our bar is 85%. All ten that measure over 300 µΩ cm came out at 0.4 to 0.7 of that. Only one of the 93 held nitrogen, and none was a boride or phosphide of an early transition metal.", "at_300_k_microohm_cm": 165.0, "at_other_broadenings_microohm_cm": {"0.05 eV": 180.0, "0.2 eV": 152.0, "0.4 eV": 153.0}, "notes_on_the_results": {"cautions": ["Among the checked alloys that were calculated at 100 to 200 µΩ cm, one constant did as well as this method (22%), so a small difference from another such alloy may not be real."]}}, "density_of_states": {"method": "Our sums over the same levels, in r²SCAN without spin, by our plane-wave PAW DFT code, each broadened by exp(−x²/s²) with s = 0.15 eV, and counting both spins.", "known_error": "It wasn't checked against measurements. A measured Sommerfeld coefficient is larger than the bare one, by the electrons' coupling to vibrations and spins.", "at_the_fermi_level_per_ev_and_atom": 0.43}, "run_times": ["r²SCAN ground state and Kubo–Greenwood sums in our DFT code (100 atoms): 242 s on 16 vCPUs (AMD EPYC)."]}